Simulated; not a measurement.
{"formula": "V2NiAu", "space_group": "P4/mmm", "property": "magnetic moments under pressure", "method": {"name": "r²SCAN, from cells of slightly less and more volume with the shape and atoms relaxed, at 0 K", "program": "dft", "known_error": "In our tests of r²SCAN on three strongly magnetic metals, the net moment's fall with pressure was within 12% of the measured one in two of them, but three times too small in YFe₂, and in 29 crystals whose d ln m/d ln V was 1 or more, another meta-GGA found no magnetic order in half, and typically differed by a factor of two in the rest."}, "notes": ["r²SCAN can give V, Cr or Mn moments that are too large, or that the real metal lacks, and may then make it far too soft. In one test, on ten metals in which a third or more of the atoms were of those elements and had at least 1 μB, three bulk moduli were 24 to 43% below the measured ones, and the rest within 18%.", "The values leave out spin–orbit coupling.", "The remaining notes are on the crystal's structure and ground state.", "r²SCAN can give a metal moments that are too large, or that the real one lacks, and can choose the wrong order."], "structure": {"cell": {"a": 3.686, "c": 4.016}, "sites": [["V", "2e", 0, 0.5, 0.5], ["Ni", "1a", 0, 0, 0], ["Au", "1c", 0.5, 0.5, 0]], "relaxed_in": "r²SCAN", "starting_structure": "a calculated one from the Alexandria database"}, "values": {"log_moment_slope_with_log_volume": 3.17, "hydrostatic_bulk_modulus_GPa": 165}, "ground_state": {"method": "r²SCAN", "program": "dft", "energy_above_hull_meV_per_atom": 75, "magnetic_order": "antiferromagnetic"}, "notes_on_the_results": {"notes": ["With 2% less and more volume (steps of 0.02 in ln V), and the shape and atoms relaxed, in the same magnetic order, the pressure changes by +3.46 and −3.12 GPa, which is a bulk modulus of 165 GPa. Each 1% of volume changes a by 0.38% and c by 0.25%.", "The integral of the spin density's size, which is 0.78 μB per atom, changes by −6.46% when squeezed and by +6.24% when stretched, so d ln m/d ln V is 3.17."]}, "run_times": {"this_property": ["r²SCAN relaxation in a fixed cell, 8 runs (4 atoms, 3,718 k-points, spin-polarised, 1 step): 21 to 34 s each on 16 vCPUs (Intel Xeon), summing to 3.6 min."]}}